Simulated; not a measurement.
{"material": "amorphous ZrSiO₄", "defect": "interstitial Na", "method": "These results are calculated by density functional theory, in the hybrid HSE06 unless a key names another functional. The film is modelled by 6 periodic cells, with no surface, which were chosen from 8 for a low energy, a wide gap and few dangling bonds. First the learned potential PET-MAD-S 1.6 quenched them from the melt at about 70 K/ps, with springs to keep hot anions from pairing. r²SCAN then aged each by keeping whichever of over 100 local disturbances lowered it, and r²SCAN+rVV10 relaxed it to zero stress. Plain r²SCAN then relaxed its atoms once more. Each site is a random hollow of a cell. The film only relaxes about the defect, and isn't melted or annealed with it, so an impurity that was there during growth may be bonded otherwise. The search can move the defect by a bond or more, and to another place at each charge. Our plane-wave PAW DFT code relaxed each charge at fixed volume and spin, first in r²SCAN (500 eV) from distorted starts and from the neighbouring charges' structures, and then in HSE06 (450 eV) from the best of those, at Γ. Spin–orbit coupling and zero-point motion are left out. Charged cells have Kumagai and Oba's correction, and vertical levels that of Gake et al., both in our own code, with the film's dielectric constants from perturbation theory in r²SCAN, at Γ in one to three of its cells.", "known_error": "In our tests, mostly on vacancies, H and main-group guests in oxides and nitrides, a site's thermodynamic level in HSE06 moved by 0.05 eV in VASP at the same structures (root mean square), by 0.2 in a cell four times as large, and by 0.2 with 60% more starts, which moved a mean of six sites by 0.1. Most hardly moved, and a few by 1 eV or more. Those starts moved HSE06's vertical levels by 0.4 eV, and formation energies in both HSE06 and r²SCAN by 0.2, apart from two sites in Si₃N₄. Where we compared them, HSE06's gaps of such cells lay from about 1.5 eV under measured ones (SiO₂ and AlN) to about 1 over (Nb₂O₅), so whether a level near an edge is in a real film's gap isn't settled.", "check_against_measurements": "In HSE06, eleven vertical levels in amorphous oxides were 0.9 eV from measured absorption, photoemission and detrapping energies (root mean square), which misses our bar of 0.6, though an absorption also has the attraction that these leave out. The error in a change was 1.2 eV, against 2.1 for predicting none. HSE06's thermodynamic levels in two silicate glasses failed against redox potentials in melts: under 80% of pairs were in order, and changes were worse than predicting none. A melt compensates each charge and these cells don't, and the errors follow the defect's charge, by about 1 eV for each unit.", "definitions": "A level is the Fermi level at which two relaxed charges are equal in energy, whatever barrier lies between them. A vertical level keeps the atoms of its first charge, and has no attraction between electron and hole. Each method's edges are its own highest filled and lowest empty levels of the same cell with nothing added. They can be tail states, and they and the film's own traps can lie on the miscoordinated atoms that a fast quench leaves. U is the level at which a charge gains an electron less that at which it loses one. It is given only at sites where every carrier is on or beside the defect, and the spin on the Na changes in both steps with no bond between anions made or broken, so its mean needn't be the difference of the mean levels. A carrier counts as spread if under about half of it lies in a sphere of 15 atoms' volume. So small a cell can't hold a shallow, hydrogen-like state. A state with no unpaired electron is spin-restricted. Each method has its own state of each charge, which is the lowest that it found, except that one with a spread carrier has to be 0.7 eV lower to count, and one with a carrier trapped elsewhere 0.5 eV. Charges that weren't tried can be lower, as the film itself can trap further carriers. A bond is any contact within 0.45 Å of the covalent radii's sum that no third atom bridges at over 80°. Formation energies have the Fermi level at the method's own valence edge, and exchange atoms with bcc Na. They leave out what the glass itself gained, where undoing the defect shows a gain. If the Na held all the change, its formal valence would be the charge. An atom's spin or share is that in its Voronoi cell.", "charges_tried": ["+1", "0"], "site": "4 of 6", "place_angstrom": [5.78, 9.11, 4.91], "the_host_cells_atoms_by_number_of_bonds_in_r2scan": {"O": {"2": 33, "3": 35, "4": 4}, "Si": {"4": 17, "5": 1}, "Zr": {"6": 12, "7": 6}}, "structure_before_relaxing_made_from_the_r2scan_host": {"lattice_angstrom": [[10.846, 0.21, 0.172], [0.213, 11.21, -0.001], [0.174, 0.002, 11.579]], "positions_angstrom": {"O1": [8.57, 2.97, 5.72], "O2": [5.64, 5.41, 5.76], "O3": [2.3, 5.78, 4.35], "O4": [2.47, 7.05, 11.01], "O5": [10.62, 5.9, 10.34], "O6": [0.46, 8.0, 5.78], "O7": [3.17, 10.49, 6.96], "O8": [10.67, 8.79, 9.89], "O9": [7.76, 0.84, 7.7], "O10": [6.37, 3.26, 7.26], "O11": [8.54, 9.72, 11.1], "O12": [6.51, 10.5, 3.13], "O13": [4.88, 1.15, 6.89], "O14": [5.99, 8.44, 1.15], "O15": [8.59, 6.03, 6.88], "O16": [7.96, 0.76, 4.34], "O17": [9.35, 3.87, 8.25], "O18": [7.89, 5.31, 4.38], "O19": [8.63, 9.18, 2.43], "O20": [5.11, 4.96, 3.17], "O21": [10.16, 7.31, 1.25], "O22": [7.58, 3.14, 3.2], "O23": [6.12, 10.3, 8.49], "O24": [3.49, 7.21, 6.15], "O25": [8.72, 9.7, 8.37], "O26": [3.63, 1.15, 0.22], "O27": [5.93, 10.76, 11.04], "O28": [5.2, 2.65, 4.39], "O29": [7.35, 4.81, 9.73], "O30": [5.32, 3.8, 11.09], "O31": [1.43, 4.14, 6.66], "O32": [4.11, 11.25, 4.72], "O33": [5.93, 7.72, 7.25], "O34": [2.47, 8.64, 8.59], "O35": [10.5, 1.64, 6.96], "O36": [5.76, 6.27, 11.53], "O37": [3.07, 11.15, 2.49], "O38": [9.95, 3.52, 11.6], "O39": [9.89, 1.64, 9.59], "O40": [2.86, 3.35, 3.25], "O41": [3.73, 10.82, 9.44], "O42": [1.37, 2.34, 8.55], "O43": [0.93, -0.23, 8.57], "O44": [7.2, 9.99, 6.17], "O45": [10.65, 5.83, 5.38], "O46": [9.45, 0.94, 0.59], "O47": [3.59, 8.78, 3.79], "O48": [9.92, 4.56, 2.79], "O49": [2.41, 6.13, 8.23], "O50": [8.32, 7.53, 9.67], "O51": [2.47, 1.77, 6.2], "O52": [6.78, 0.91, 1.2], "O53": [3.73, 3.32, 7.87], "O54": [5.7, 1.97, 9.26], "O55": [10.0, 10.4, 5.1], "O56": [10.48, 0.89, 3.0], "O57": [1.19, 0.58, 0.6], "O58": [5.08, 2.56, 1.94], "O59": [4.05, 6.93, 2.04], "O60": [4.88, 8.51, 9.91], "O61": [4.96, 5.71, 9.15], "O62": [3.18, 9.71, 0.42], "O63": [10.66, 6.79, 7.75], "O64": [10.86, 9.95, 1.33], "O65": [8.8, 7.97, 5.36], "O66": [7.84, 5.43, 1.69], "O67": [6.12, 7.45, 3.95], "O68": [1.23, 4.86, 1.47], "O69": [7.8, 2.2, 10.7], "O70": [1.63, 10.22, 4.55], "O71": [11.0, 8.53, 3.45], "O72": [11.0, 3.1, 4.73], "Si73": [10.66, 0.35, 1.49], "Si74": [2.9, 11.24, 0.87], "Si75": [9.88, 7.08, 6.23], "Si76": [3.12, 10.29, 3.84], "Si77": [0.23, 1.2, 8.3], "Si78": [0.4, 9.18, 4.62], "Si79": [2.58, 10.24, 8.44], "Si80": [9.07, 8.97, 9.78], "Si81": [10.16, 8.69, 2.05], "Si82": [5.18, 10.12, 9.76], "Si83": [7.49, 10.5, 7.68], "Si84": [3.55, 0.56, 6.19], "Si85": [9.39, 2.11, 11.12], "Si86": [8.33, 4.58, 2.99], "Si87": [2.26, 2.92, 7.33], "Si88": [5.08, 2.43, 7.86], "Si89": [4.44, 3.47, 3.1], "Si90": [5.85, 5.13, 10.37], "Zr91": [9.0, 5.82, 9.06], "Zr92": [6.68, 3.81, 5.23], "Zr93": [5.59, 1.87, 11.45], "Zr94": [1.73, 6.25, 6.35], "Zr95": [6.93, 6.95, 5.8], "Zr96": [4.05, 6.89, 4.14], "Zr97": [7.11, 10.05, 0.98], "Zr98": [1.15, 4.36, 3.39], "Zr99": [10.35, 5.33, 0.81], "Zr100": [8.01, 9.9, 4.4], "Zr101": [7.82, 2.53, 8.68], "Zr102": [4.26, 7.27, 8.21], "Zr103": [1.16, 7.15, 9.56], "Zr104": [3.88, 7.88, 0.24], "Zr105": [9.87, 1.35, 4.86], "Zr106": [10.11, 4.05, 6.37], "Zr107": [6.4, 1.32, 3.09], "Zr108": [6.13, 6.57, 1.91], "Na109": [5.78, 9.11, 4.91]}}, "gap_in_hse06_ev": 5.34, "gap_in_r2scan_ev": 4.04, "levels": [{"charges": "+1/0", "above_valence_edge_in_hse06_ev": 4.33, "below_conduction_edge_in_hse06_ev": 1.01, "above_valence_edge_in_r2scan_ev": 3.41, "notes_on_hse06": ["Here a carrier lies mainly on the film's atoms beyond the defect's first neighbours at charge 0, in a trap that the film has anyway or that the defect made."]}], "states_in_hse06": [{"charge": "+1", "unpaired_electrons": 0, "lowest_of_the_charges_tried_at_fermi_levels": "below 4.33 eV", "formation_energy_in_r2scan_ev": -4.19, "correction_included_in_hse06_ev": 0.27, "bonds_of_the_added_Na": "O at 2.25, O at 2.28, O at 2.40, O at 2.42, O at 2.43, O at 2.76 Å", "unpaired_electrons_tried_in_either_method": [0], "starts": {"HSE06": 1, "r²SCAN": 7}, "largest_force_ev_per_angstrom": 0.039, "relaxed_positions_of_atoms_that_moved_over_0.15_angstrom": {"O33": [5.83, 7.7, 7.1], "O47": [3.73, 8.82, 3.97], "Si84": [3.46, 0.68, 6.18], "Na109": [5.01, 9.45, 5.93]}}, {"charge": "0", "unpaired_electrons": 1, "carriers": "some trapped elsewhere in the film", "lowest_of_the_charges_tried_at_fermi_levels": "above 4.33 eV", "formation_energy_in_r2scan_ev": -0.78, "bonds_of_the_added_Na": "O at 2.29, O at 2.29, O at 2.38, O at 2.46, O at 2.48, O at 2.65, O at 2.74 Å", "atoms_with_most_spin": [{"atom": "Zr95", "spin": 0.37, "from_the_added_atom_angstrom": 3.4, "bonds": "O at 1.98, O at 2.09, O at 2.12, O at 2.18, O at 2.24, O at 2.25 Å"}, {"atom": "Zr92", "spin": 0.27, "from_the_added_atom_angstrom": 5.9, "bonds": "O at 2.06, O at 2.09, O at 2.11, O at 2.12, O at 2.13, O at 2.35 Å"}], "other_minima": [{"uncorrected_energy_over_this_in_hse06_ev": 0.18, "unpaired_electrons": 1}], "unpaired_electrons_tried_in_either_method": [1], "starts": {"HSE06": 3, "r²SCAN": 15}, "largest_force_ev_per_angstrom": 0.03, "relaxed_positions_of_atoms_that_moved_over_0.15_angstrom": {"O2": [5.38, 5.4, 5.4], "O7": [3.08, 10.62, 6.94], "O18": [8.02, 5.22, 4.44], "O20": [5.01, 4.93, 2.9], "O31": [1.28, 4.21, 6.72], "O33": [5.87, 7.57, 7.13], "O35": [10.49, 1.45, 6.95], "O37": [3.35, 10.96, 2.44], "O47": [3.91, 8.78, 4.09], "O51": [2.38, 1.92, 6.13], "O57": [1.28, 0.58, 0.77], "O67": [6.21, 7.3, 3.86], "O70": [1.72, 10.11, 4.38], "Si76": [3.27, 10.2, 3.84], "Si84": [3.44, 0.71, 6.17], "Zr95": [6.97, 6.71, 5.74], "Zr96": [4.13, 6.72, 4.19], "Zr106": [9.98, 4.2, 6.31], "Na109": [5.05, 9.43, 6.08]}}]}